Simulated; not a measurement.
{"formula": "KCu4Se3", "space_group": "P4/mmm", "property": "plasma frequency and Fermi velocity", "method": {"name": "r²SCAN", "program": "The DFT code and BoltzTraP2 26.3.1", "known_error": "In our tests on 28 metals, its plasma frequencies missed the measured ones by 13% in the median and were mostly too high, most of all in the magnets Fe and FeSn, at 1.7 and 2.6 times the measured."}, "notes": ["BoltzTraP2 interpolated the bands from 140 irreducible k-points. The sums over the Fermi surface are at 300 K, without spin–orbit coupling. The plasma frequency is Drude's, unscreened. All electrons are taken to have one mean free path λ, which isn't calculated. Correlations that make electrons heavier are left out."], "values": {"plasma_frequency_eV": 2.26, "rms_fermi_velocity_1e5_m_per_s": 3.18, "resistivity_times_mean_free_path_1e-16_ohm_m2": 32.2, "lowest_plasma_frequency_eV": 1.26, "highest_plasma_frequency_eV": 2.62, "resistivity_times_mean_free_path_along_best_axis_1e-16_ohm_m2": 23.8, "resistivity_times_mean_free_path_along_worst_axis_1e-16_ohm_m2": 111}, "structure": {"cell": {"a": 3.975, "c": 9.829}, "sites": [["K", "1a", 0, 0, 0], ["Cu", "4i", 0, 0.5, 0.339], ["Se", "1b", 0, 0, 0.5], ["Se", "2h", 0.5, 0.5, 0.1996]], "relaxed_in": "r²SCAN", "starting_structure": "a measured one from the Crystallography Open Database"}, "ground_state": {"method": "r²SCAN", "program": "dft", "energy_above_hull_meV_per_atom": 13, "magnetic_order": "none"}, "notes_on_the_results": {"notes": ["The plasma frequency is 2.62 eV in the ab plane and 1.26 along c, with a root mean square of 2.26. On their own k-mesh, these sums have 0.37 states per eV and atom at the Fermi level.", "The resistivity times λ is 23.8 × 10⁻¹⁶ Ω m² in the ab plane and 111 along c, with a harmonic mean of 32.2."]}, "run_times": {"this_property": ["r²SCAN single point with band energies, 2 runs (8 atoms, 294 k-points): 19 s (bands at 60 k-points) and 26 s (bands at 140 k-points) on 4 vCPUs (AMD EPYC).", "r²SCAN single point with band energies (8 atoms, 294 k-points, bands at 320 k-points): 17 s on 16 vCPUs (AMD EPYC).", "BoltzTraP2, band interpolation and Boltzmann transport, 2 runs (8 atoms, 5 bands): 3 s (60 irreducible k-points) and 4 s (140 irreducible k-points) on 4 vCPUs (Intel Xeon).", "Together these used 8.0 vCPU-minutes."]}}